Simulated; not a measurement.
{"formula": "La3YS4", "space_group": "C2/m", "property": "electric field gradients and quadrupole couplings", "method": {"name": "r²SCAN", "program": "dft", "known_error": "In our tests on 74 crystals, 83 quadrupole couplings of various elements lay typically 10% from the measured ones, and within 25% four times in five, though small ones can be far off."}, "notes": ["The gradients are for atoms at rest. Vzz is the tensor's principal value of largest size. A coupling is the size of eQVzz/h, for the isotope's tabulated quadrupole moment Q (Stone, IAEA, INDC(NDS)-0833, 2021). A site's number counts its element's sites in the structure's order."], "caution": "Some of these results are doubtful; see the notes after them.", "structure": {"cell": {"a": 13.63, "b": 4.092, "c": 7.101, "beta": 100.11}, "sites": [["La", "2a", 0, 0, 0], ["La", "4i", 0.2541, 0, 0.7531], ["Y", "2d", 0, 0.5, 0.5], ["S", "4i", 0.1173, 0, 0.3861], ["S", "4i", 0.3783, 0, 0.1398]], "relaxed_in": "r²SCAN", "starting_structure": "a guess, made by putting other elements into another crystal's structure, and relaxing or resizing it with learned potentials"}, "values": {"sites": {"La1": {"Vzz_1e21_V_per_m2": -1.94, "asymmetry": 0.82, "Vzz_axis": "at 53° to its shortest bond (to S)", "isotope": "139La", "quadrupole_coupling_size_MHz": 9.67, "highest_NQR_line_MHz": 1.92}, "La2": {"Vzz_1e21_V_per_m2": -1.24, "asymmetry": 0.18, "Vzz_axis": "at 52° to its shortest bond (to S)", "isotope": "139La", "quadrupole_coupling_size_MHz": 6.16, "highest_NQR_line_MHz": 1.32}, "Y": {"Vzz_1e21_V_per_m2": 0.74, "asymmetry": 0.37}, "S1": {"Vzz_1e21_V_per_m2": -1.11, "asymmetry": 0.64, "isotope": "33S", "quadrupole_coupling_size_MHz": 1.87, "highest_NQR_line_MHz": 0.995}, "S2": {"Vzz_1e21_V_per_m2": 1.05, "asymmetry": 0.4, "isotope": "33S", "quadrupole_coupling_size_MHz": 1.76, "highest_NQR_line_MHz": 0.905}}}, "ground_state": {"method": "r²SCAN", "program": "dft", "energy_above_hull_meV_per_atom": 7, "magnetic_order": "none"}, "notes_on_the_results": {"notes": ["At Y, S1 and S2, a coarser mesh of k-points may change the gradient by up to a quarter, or by 0.04 × 10²¹ V/m² where it is small.", "Where the asymmetry is near 1, Vzz's sign and axis say little."]}, "run_times": {"this_property": ["r²SCAN single point with electric field gradients, 2 runs (8 atoms): 15 s (1,024 k-points) and 26 s (2,000 k-points) on 16 vCPUs (AMD EPYC)."]}}